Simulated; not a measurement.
{"formula": "SmCo2In", "space_group": "Pmma", "property": "vacancy", "of": {"defect": "Sm vacancy", "charge": 0}, "method": {"name": "r²SCAN supercell, relaxed in a fixed cell", "program": "our DFT code", "known_error": "In 25 pure metals the vacancy's energy was 0.3 eV from the measured one on average and up to 1.1 eV off; no alloy or metallic compound was checked, and of magnetic compounds only two oxides, whose O vacancies were 0.3 and 0.9 eV too high."}, "notes": ["It is in an antiferromagnetic supercell of 64 atoms that repeats every 9.5 Å.", "The 4f electrons of Sm are held in the core, so their moments are left out, and their number can't change beside a vacancy.", "In the compound the chemical potential of Sm is at most its element's, and wherever it is lower, the vacancy costs less by as much.", "The remaining notes are on the crystal's structure and ground state.", "Sm is calculated as trivalent, with its 4f electrons held in the core, so their moment and levels are left out. Its PAW file is pslibrary's, regenerated with an added f projector that was set by agreement with VASP.", "r²SCAN puts the magnetic metals Cr, Fe and Co too low in energy beside many of their compounds, so one that has been made can seem unstable, most of all where that element is among its competing phases.", "r²SCAN can give a metal moments that are too large, or that the real one lacks, and can choose the wrong order."], "caution": "The crystal's structure or ground state is in some doubt; see the notes after the results.", "structure": {"cell": {"a": 5.05, "b": 4.01, "c": 7.398}, "sites": [["Sm", "2e", 0.25, 0, 0.2942], ["Co", "2b", 0, 0.5, 0], ["Co", "2e", 0.25, 0, 0.9221], ["In", "2f", 0.25, 0.5, 0.656]], "relaxed_in": "r²SCAN", "starting_structure": "a calculated one from the Materials Project"}, "values": {"formation_energy_with_its_atom_put_in_its_element_eV": 2.53, "the_same_with_no_atom_moved_eV": 2.88, "element_as": "rhombohedral Sm (space group R-3m)", "change_of_net_moment_without_4f_moments_muB": 0.4}, "ground_state": {"method": "r²SCAN", "program": "our DFT code", "energy_above_hull_meV_per_atom": 43, "magnetic_order_without_4f_moments": "antiferromagnetic", "kind_of_order_is_decided_in_this_method": false}, "notes_on_the_results": {"notes": ["Relaxing moves the nearest atoms: 7 Co by between 0.12 Å inwards and 0.02 Å outwards; 4 In by 0.23 Å inwards.", "A learned potential (PET-OMat) gave DFT its first guess, and found no other low minimum by pushing the atoms around this vacancy.", "The remaining notes are on the crystal's structure and ground state.", "The magnetic order is undecided, since the lowest states are too close to rank with confidence."]}, "run_times": {"this_property": ["The learned potential PET-OMat, relaxations of a supercell with a vacancy (63 atoms, 1 defect position): 32 s on 16 vCPUs (AMD EPYC).", "Our DFT code, r²SCAN relaxation in a fixed cell, 2 runs (18 k-points, spin-polarised, 4 steps): 2.4 min (64 atoms) and 2.8 min (63 atoms) on 16 vCPUs (AMD EPYC).", "Our DFT code, r²SCAN single point, 3 runs (spin-polarised): from 29 s (16 atoms, 480 k-points) to 6.1 min (63 atoms, 120 k-points) on 16 vCPUs (AMD EPYC), summing to 8.7 min.", "Our DFT code, r²SCAN single point (16 atoms, 72 k-points, spin-polarised): 32 s on 4 vCPUs (AMD EPYC).", "Together these used 3.9 vCPU-hours.", "Its runs, timed or not, include those on the perfect crystal, but not any shared ones behind its element's energy."]}}